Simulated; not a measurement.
{"formula": "NiCu2Au8", "space_group": "C2/m", "property": "orbital make-up of the electronic states", "method": {"name": "r²SCAN, with Löwdin's projections of the states", "program": "our DFT code", "known_error": "In our tests on 61 crystals, our DFT code and VASP agreed within 0.05 eV on a centre and 1 point on a share nine times in ten, but another choice of orbitals often changes a share by 10 to 60% of itself, and typically moves a centre by 0.1 eV, or by 0.3 for an early metal's d and 0.7 for a metal's p."}, "notes": ["Our DFT code projects the states on free atoms' orbitals, made orthogonal by Löwdin's method, and our own script averages over energy, so counts and shares are approximate.", "A shell's centre is the mean energy of the middle 80% of its filled states, over all its element's atoms, and its marks are the means around their 10% and 90% points. Its count includes its share of the bonds, so a formally empty shell has one too.", "Energies are from the Fermi level, and states are counted down to −12 eV. A shell may have gaps between its marks, so its centre is a mean and needn't be a level. Weight in a distant band can pull a mark far out, and the centre too.", "Densities of states are of both spins, and are converged to about 5%, except beside narrow peaks and in dips. Those at the Fermi level are averaged over about 0.1 eV, so beside a steep edge they take in its tail.", "These states are calculated without spin–orbit coupling, which would split Au 5d."], "caution": "Some of these results are doubtful; see the notes after them.", "values": {"filled_shells": {"Ni 3d": {"electrons_per_atom": 9.0, "centre_eV": -0.99, "lower_mark_eV": -2.8, "upper_mark_eV": -0.4}, "Cu 3d": {"electrons_per_atom": 9.8, "centre_eV": -2.4, "lower_mark_eV": -4.2, "upper_mark_eV": -1.7}, "Au 5d": {"electrons_per_atom": 9.8, "centre_eV": -4.54, "lower_mark_eV": -6.5, "upper_mark_eV": -2.3}}, "states_at_the_fermi_level_per_eV_per_atom": 0.37, "mean_states_per_eV_per_atom_in_ranges_from_the_fermi_level": {"−1.5 to 0 eV": 0.79, "−0.3 to 0 eV": 0.42, "0 to 0.3 eV": 0.34, "0 to 1.5 eV": 0.29}, "shares_at_the_fermi_level_percent": {"Ni 3d": 32, "Au 5d": 18, "Cu 3d": 5, "the rest": 45}, "states_at_the_fermi_level_per_eV_per_atom_of_its_element": {"Ni 3d": 1.31, "Cu 3d": 0.098, "Au 5d": 0.089}}, "structure": {"cell": {"a": 14.101, "b": 4.087, "c": 6.364, "beta": 107.68}, "sites": [["Ni", "2a", 0, 0, 0], ["Cu", "4i", 0.2756, 0, 0.3614], ["Au", "4i", 0.0991, 0, 0.4536], ["Au", "4i", 0.1785, 0, 0.9191], ["Au", "4i", 0.3567, 0, 0.8019], ["Au", "4i", 0.4558, 0, 0.2652]], "relaxed_in": "r²SCAN", "starting_structure": "a calculated one from the Alexandria database"}, "ground_state": {"method": "r²SCAN", "program": "our DFT code", "energy_above_hull_meV_per_atom": 44, "magnetic_order": "antiferromagnetic", "kind_of_order_is_decided_in_this_method": false}, "notes_on_the_results": {"notes": ["Within 1.5 eV of the Fermi level the density of states, per eV and atom and averaged over about 0.1 eV, is highest (1.19) at −0.80 eV. It stays above half of that from −1.48 to −0.48 eV. Within 1.5 eV of the Fermi level it is lowest (0.26) at the upper end of that range.", "The rest of the states lies in shells that aren't named, such as most elements' outer s, or in no orbital, as between the atoms. At the Fermi level it is so large that the named shells are a poor description. Most metals' empty p shells aren't projected on, so their neighbours' counts and shares take in part of that weight.", "The remaining notes are on the crystal's structure and ground state.", "The magnetic order is undecided, since the lowest states are too close to rank with confidence. Only some starts reach its moments, and DFT often gives such a metal moments that the real one lacks, so this one's may not be real."]}, "run_times": {"this_property": ["Our DFT code, r²SCAN single point with density of states (22 atoms, 180 k-points, 1,100-point k-mesh for the density of states, spin-polarised): 8.9 min on 16 vCPUs (Intel Xeon).", "Our DFT code, r²SCAN single point with density of states (22 atoms, 576 k-points, 1,100-point k-mesh for the density of states, spin-polarised): 5.1 min on 32 vCPUs (AMD EPYC).", "Together these used 5.1 vCPU-hours."]}}